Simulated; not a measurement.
{"molecule": "Nb(NH2)", "what": "The cross section and rate for the ionisation of amidoniobium by electrons, with its polarisability, in the gas", "formula": "H2NNb", "ligands": {"NH2": "amido"}, "about": "Each species is calculated as one molecule in vacuum, in its lowest form found. Molecules are chosen to fill series, and some have never been made.", "series": ["The ions of M(NH2), in the gas", "The ions of NbX, in the gas", "The ions of Nb(NH2)ₙ, in the gas"], "method": {"structure": "The lowest form found of the neutral, a quintet, from starts that the learned potential OrbMol-v2 proposed. It was relaxed in ωB97X-D3(BJ), in PySCF.", "cross_section": "The binary-encounter-Bethe (BEB) model of Kim and Rudd (Phys. Rev. A 50, 3954), a formula with no fitted constant, on the binding and kinetic energies of Hartree–Fock orbitals from PySCF 2.15.1. Those are in def2-TZVP. The level with the largest share (98%) of the orbital that ωB97X-D3(BJ)'s ion lacks is moved to ωB97M-V's vertical ionisation energy, as is any that lies above that, and the others keep Hartree–Fock's energies, which are often too deep. The rates depend strongly on those levels, so they're rougher than the peak. It's the total over all the ions that a collision gives, but leaves out excitation followed by autoionisation. Orbitals of like energies are listed together. Atoms beyond Ne have that basis uncontracted, and SBKJC core potentials, after Huo and Kim (Chem. Phys. Lett. 319, 576). Ionisation from those cores is left out.", "on_G₀W₀'s_levels": "The same sum, on ωB97X-D3(BJ)'s orbitals in that basis, with their binding energies from PySCF's G₀W₀ (density-fitted, by analytic continuation), and with no level moved. Each estimates a band of the photoelectron spectrum, without spin–orbit coupling, though beyond about 20 eV a real band often breaks up into satellites. Levels that DFT puts deeper than 40 eV only keep DFT's energies, and are marked so. A level's make-up is Löwdin's, in the free atoms' orbitals. Each spin has levels of its own, which only roughly stand for the ion's multiplets.", "dipole_and_polarisability": "ωB97M-V without its VV10 term, in PySCF, with all electrons in x2c-TZVPPall and diffuse functions. The polarisability is the electronic part alone, from the dipole in small static fields."}, "checks_against_measurements": ["On 1 measured peak cross section of a transition metal's compound, BEB on Hartree–Fock's levels is off by 0.30 Å² (2.0%), but that is too few to judge. BEB on G₀W₀'s levels is off by 9.7%.", "The rates, and the cross sections away from the peak, aren't checked.", "On 23 measured first photoelectron bands of transition metals' compounds (mostly closed shells), G₀W₀ is off by a mean of 0.25 eV (2.6%) and at most 0.7 eV, which passes the limit of 5% that was set beforehand. Their deeper levels aren't checked.", "On 16 measured polarisabilities (of hydrides, halides, three metallocenes and OsO4), ωB97M-V is off by a mean of 0.31 Å³ (3.6%), which passes the limit of 6% that was set beforehand, as do its trends. It had no case like this one, so this counts as unchecked."], "vertical_ionisation_energy_eV": {"ωB97M-V": 6.47, "PBE0-D3(BJ)": 6.66, "r²SCAN-D4": 6.77, "B2GP-PLYP-D3(BJ)": 6.52, "CCSD(T)": 6.63}, "Hartree–Fock_orbitals_[binding_eV,kinetic_eV,electrons]": [[6.5, 12.6, 1, "moved to the ionisation energy"], [8.5, 43.5, 3], [10.0, 35.8, 1], [10.7, 39.6, 1], [13.9, 44.3, 2], [16.8, 34.7, 2], [29.2, 50.6, 2], [41.0, 46.3, 2], [42.8, 44.9, 1], [46.5, 44.5, 3], [71.5, 31.0, 1], [75.1, 30.3, 1], [422.0, 601.9, 2]], "BEB_cross_section_Å²": {"8 eV": 0.497, "10 eV": 1.45, "12 eV": 2.56, "15 eV": 3.98, "20 eV": 5.85, "30 eV": 7.86, "50 eV": 9.04, "70 eV": 9.08, "100 eV": 8.55, "200 eV": 6.58, "500 eV": 3.8, "1000 eV": 2.29}, "its_peak": {"eV": 60, "Å²": 9.13}, "BEB_rate_coefficient_for_Maxwellian_electrons_m³_per_s": {"kT = 2 eV": {"value": 1.6e-15, "with_the_methods'_highest_and_lowest_ionisation_energies": [1.4e-15, 1.6e-15]}, "kT = 3 eV": {"value": 7.1e-15, "with_the_methods'_highest_and_lowest_ionisation_energies": [6.4e-15, 7.1e-15]}, "kT = 5 eV": {"value": 2.8e-14, "with_the_methods'_highest_and_lowest_ionisation_energies": [2.6e-14, 2.8e-14]}, "kT = 10 eV": {"value": 9.4e-14, "with_the_methods'_highest_and_lowest_ionisation_energies": [9.1e-14, 9.4e-14]}}, "on_G₀W₀'s_levels": {"G₀W₀_levels_[binding_eV,kinetic_eV,electrons,make-up]": [[6.7, 15.6, 1, "75% Nb 5s, 21% Nb 4d"], [6.8, 42.5, 3, "96% Nb 4d"], [9.7, 39.1, 2, "85% N 2p"], [12.7, 45.5, 2, "68% N 2p"], [15.9, 35.6, 2, "64% N 2p, 32% H 1s"], [25.4, 51.4, 2, "61% N 2s, 30% H 1s"], [37.4, 45.9, 2, "100% Nb 4p"], [38.6, 44.8, 1, "96% Nb 4p"], [40.6, 44.8, 3, "99% Nb 4p", "DFT's"], [63.7, 31.1, 1, "99% Nb 4s", "DFT's"], [65.6, 30.8, 1, "99% Nb 4s", "DFT's"], [391.1, 601.4, 2, "100% N 1s", "DFT's"]], "BEB_cross_section_Å²": {"8 eV": 0.859, "10 eV": 2.21, "12 eV": 3.54, "15 eV": 5.22, "20 eV": 7.32, "30 eV": 9.53, "50 eV": 10.8, "70 eV": 10.7, "100 eV": 10.1, "200 eV": 7.66, "500 eV": 4.39, "1000 eV": 2.63}, "its_peak": {"eV": 58, "Å²": 10.9}, "BEB_rate_coefficient_for_Maxwellian_electrons_m³_per_s": {"kT = 2 eV": 2.3e-15, "kT = 3 eV": 9.9e-15, "kT = 5 eV": 3.6e-14, "kT = 10 eV": 1.2e-13}, "agreement": "Its first level, at 6.68 eV, is 3% above ωB97M-V's vertical ionisation energy without its spin–orbit shift. Its peak is 19% above that on Hartree–Fock's levels, and its rate at kT = 3 eV is 38% above theirs."}, "in_ωB97M-V": {"dipole_moment_D": 0.52, "mean_polarisability_Å³": 15.0}, "atoms_in_ωB97X-D3(BJ)_Å": "Nb 0.000 0.000 0.000; N -0.545 0.918 -1.651; H -0.248 0.669 -2.588; H -1.169 1.715 -1.700", "run_times": ["ωB97X-D3(BJ) relaxations of a neutral species, with its vibrations, and its single points in four functionals and with spin–orbit coupling, and its ions at that structure, its Hartree–Fock orbitals and its dipole in small fields, in PySCF (4 atoms): 432 s on 4 vCPUs (AMD EPYC).", "ωB97X-D3(BJ) single points of a neutral and its cation, with the neutral's Hartree–Fock orbitals and G0W0 levels, in PySCF (4 atoms): 19 s on 4 vCPUs (AMD EPYC)."]}